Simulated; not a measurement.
{"formula": "MgCoZn2", "space_group": "I4/mmm", "property": "magnetic ground state among collinear orders", "method": {"name": "r²SCAN", "program": "dft", "known_error": "On metals of V to Ni other than oxides and halides in our tests, it told rightly whether a magnet has a net moment or is an antiferromagnet in 82 of 96, made strong magnets' net moments 14% too large on average, and gave moments to 13 of 22 that have no magnetic order. Its competing phases and elements may have used any of our builds. Put on one zero, their energies agreed within 0.13 meV per atom in nine of ten, but about one magnetic run in fifty ended in another state."}, "notes": ["The moments are spins alone, and a site's is that within a sphere whose radius is about 0.4 of its atom's shortest bond.", "Moments that are too large can reverse the polarisation's sign, as they do in iron.", "r²SCAN puts the magnetic metals Cr, Fe and Co too low in energy beside many of their compounds, so one that has been made can seem unstable, most of all where that element is among its competing phases.", "In our tests r²SCAN made most magnetic metals' net moments too large, a few by over half. A weak moment can be several times too large, and even a large one may not be real."], "caution": "Some of these results are doubtful; see the notes after them.", "structure": {"cell": {"a": 3.721, "c": 7.95}, "sites": [["Mg", "2a", 0, 0, 0], ["Co", "2b", 0, 0, 0.5], ["Zn", "4d", 0, 0.5, 0.25]], "relaxed_in": "r²SCAN", "starting_structure": "a calculated one from the Alexandria database"}, "values": {"magnetic_order": "ferromagnetic", "kind_of_order_is_decided_in_this_method": true, "net_moment_μB_per_formula_unit": 1.1, "magnetisation_T": 0.23, "site_moments_μB": {"Co": 1.37, "Zn": -0.04}, "spin_polarisation_at_fermi_level_percent": -16, "list_of_orders": [{"order": "parallel spins", "energy_meV_per_magnetic_atom": 0}, {"order": "spins opposed in none of the Co–Co pairs at 3.73 Å and all at 4.76 Å", "energy_meV_per_magnetic_atom": 13.5}, {"order": "spins opposed in 1/4 of the Co–Co pairs at 3.73 Å and 1/4 at 4.76 Å", "energy_meV_per_magnetic_atom": 14.9}, {"order": "spins opposed in half of the Co–Co pairs at 3.73 Å and 3/4 at 4.76 Å", "energy_meV_per_magnetic_atom": 29}, {"order": "spins opposed in all of the Co–Co pairs at 3.73 Å and half at 4.76 Å", "energy_meV_per_magnetic_atom": 143}]}, "ground_state": {"method": "r²SCAN", "program": "dft", "energy_above_hull_meV_per_atom": 107}, "notes_on_the_results": {"notes": ["By their coarse meshes of k-points, the list's energies can be several meV off.", "The polarisation is averaged over about 0.1 eV, and is negative since it favours the minority spin.", "This is the lowest state found from eight collinear starts. The list's distances and energies, per Co, are from rougher runs with fewer k-points, on the structure relaxed from parallel spins. With the two compared states relaxed and with the full k-points, the best other state lies 7.4 meV per Co higher. The list leaves out further states, from +35 up.", "It isn't a half-metal: the minority spin has a gap of 0.37 eV, but the Fermi level lies 0.14 eV below it."]}}